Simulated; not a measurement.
{"what": "The passage of one Br atom through graphene with a single C vacancy whose 3 rim atoms are replaced by N.", "series": ["Non-metal atoms through graphene with a single C vacancy whose 3 rim atoms are replaced by N (the atom changes)", "Br atoms through openings in graphene (the opening changes)"], "method": "Plane-wave PAW DFT in VASP 6.6.1, with Gaussian smearing of 0.05 eV, and a correction of the energy for the cell's dipole. Structures, and every value that names no other method, are from r²SCAN+rVV10 on a shifted 2×2 k-mesh, at its own lattice constant. Structures, paths and vibrations are on quicker settings (450 eV, coarser grids and softer datasets), and the values under energies are single points at 500 eV. At each minimum and top the next lower total moment was tried too. So was the next higher, if the free guest and the empty sheet have that much, if moments were opposed, or if the gap for turning a spin was under 1.2 eV. Where a low-lying state had two or more unpaired electrons on separate atoms, one start with those opposed was tried as well. The values of HSE06+D3(BJ), rev-vdW-DF2, RPBE+D3(0) are single points at those structures, from r²SCAN+rVV10's lowest spin state and any of another total within 0.4 eV, and not their own minima or saddles. D3 is added by the library dftd3, with no three-body term. Each value under energies includes the change that r²SCAN+rVV10 gave on a shifted 4×4 k-mesh. The periodic cell is neutral, with one guest, and the sheet free-standing, with no substrate or field. Spin is collinear, with no spin–orbit coupling. Energies are static, with no zero-point or thermal terms, except where they say so.", "search": "The learned potential PET-MAD-S 1.6 proposed the structures: it dropped the atom on up to ten spots of each face (or of one, where they're alike) and put it at 16 random places in the sheet, all within 2.3 Å of the defect's middle, and relaxed 7 ways through, of which 3 had their minima relaxed in DFT. The minima and tops given here were then relaxed in r²SCAN+rVV10, with every atom free and the cell fixed, by our own optimiser. A hop's images were roughly relaxed across it, each with a spring to its proposed place, and its saddle was then converged with no spring. A saddle's order was tested only in the guest's own vibrations. The atom was also dropped into the widest channel in r²SCAN+rVV10 itself, and straight over the potential's best landing if that lay within the sheet and no other drop had reached it. The path is the lowest over all those hops, which may be joined through copies by symmetry. Hops that looked far lower than the highest weren't climbed. No path was tried on which the atom stays behind in place of one of the sheet's, or carries one away, so a lower route may exist.", "lab_check": "This kind missed its only measured barrier: r²SCAN+rVV10 gives 4.2 eV for H through flat graphene, four times the 1.0 eV that one lab infers for it (Sun et al., arXiv:1912.09220), perhaps of another process. H's binding to graphene is within 3% of a value inferred from its lifetime on graphite, and Si's bond in graphene's vacancy within 4% of its imaged length. Six of seven observed sites or moments are right. The exception is H on h-BN, which is seen on B in a thin film, and here rests unbonded. Nothing is checked for the chalcogenides, or for a barrier at a defect.", "known_errors": "The search can miss a lower path or minimum. Two random cases that were searched again, harder and from another seed, gave the same within 1 meV, which is too few to say how often. The cell's size is still untested for atoms. The other functionals are at the main one's lattice constant, so part of their spread is strain. In graphene and h-BN, RPBE gains about 0.8 eV for each Å by which the sheet's bonds lengthen in all, which can be most of a low barrier, and rev-vdW-DF2 a third of that. ", "definitions": "A minimum counts if the guest has pulled none of the sheet's atoms from its place and lies within 3.1 Å of the defect's axis, or else only where no other was found. A landing is the lowest such one that an atom dropped from that side relaxed into, which can lie within the sheet, or any lower one on the paths at over 0.5 Å from the middle on that side, if the way from there has the same top. A barrier is the path's top over that landing, so it leaves out the energy to get away again afterwards. The binding energy is the free atom's and the empty sheet's, less that of the deepest minimum that counts, which needn't lie on the path. A height is over the sheet's middle plane, as that lies about the atom. ", "empty_sheet": {"cell": "N3C68", "lattice_constant_A": 2.456, "faces_are_alike": true, "widest_straight_channel_radius_to_the_nuclei_A": 1.49, "buckling_A": 0.38, "cell_moment_muB": {"r²SCAN+rVV10": 1.0, "HSE06+D3(BJ)": 1.0, "rev-vdW-DF2": 0.72, "RPBE+D3(0)": 0.89}, "about": "It was relaxed from the lowest form that an earlier search, in our DFT code, had found from starts near the plain cut. One whose atoms have hopped to other sites could be lower.", "largest_move_as_the_opening_relaxed_A": 0.22}, "free_atom_moment_muB": {"r²SCAN+rVV10": 1.0, "HSE06+D3(BJ)": 1.0, "rev-vdW-DF2": 1.0, "RPBE+D3(0)": 1.0}, "outcome": "In r²SCAN+rVV10 the top lies 5.4 eV over the free atom, so a landed atom leaves the sheet more easily than it passes, unless leaving has as high a barrier, which wasn't calculated.", "energies": {"barrier_from_above_eV": {"r²SCAN+rVV10": 6.43, "HSE06+D3(BJ)": 6.57, "rev-vdW-DF2": 6.06, "RPBE+D3(0)": 6.25}, "binding_energy_eV": {"r²SCAN+rVV10": 1.0, "HSE06+D3(BJ)": 0.95, "rev-vdW-DF2": 1.16, "RPBE+D3(0)": 0.97}, "top_over_the_free_atom_eV": {"r²SCAN+rVV10": 5.44, "HSE06+D3(BJ)": 5.64, "rev-vdW-DF2": 4.91, "RPBE+D3(0)": 5.29}, "top_over_the_deepest_minimum_eV": {"r²SCAN+rVV10": 6.44, "HSE06+D3(BJ)": 6.59, "rev-vdW-DF2": 6.06, "RPBE+D3(0)": 6.26}, "deepest_minimum_over_half_a_molecule_of_Br₂_eV": {"r²SCAN+rVV10": 0.16, "HSE06+D3(BJ)": 0.2, "rev-vdW-DF2": 0.08, "RPBE+D3(0)": 0.15}, "top_over_half_a_molecule_of_Br₂_eV": {"r²SCAN+rVV10": 6.6, "HSE06+D3(BJ)": 6.79, "rev-vdW-DF2": 6.14, "RPBE+D3(0)": 6.4}, "deepest_minimum_over_an_adatom_on_the_perfect_sheet_eV": {"r²SCAN+rVV10": -0.26, "HSE06+D3(BJ)": -0.37, "rev-vdW-DF2": -0.3, "RPBE+D3(0)": -0.17}, "top_over_an_adatom_on_the_perfect_sheet_eV": {"r²SCAN+rVV10": 6.18, "HSE06+D3(BJ)": 6.22, "rev-vdW-DF2": 5.77, "RPBE+D3(0)": 6.09}}, "agreement": {"barrier_from_above": "The 4 functionals span 0.51 eV (8% of r²SCAN+rVV10's value), and agree on the sign.", "binding_energy": "The 4 functionals span 0.21 eV (21% of r²SCAN+rVV10's value), and agree on the sign.", "top_over_the_free_atom": "The 4 functionals span 0.73 eV (13% of r²SCAN+rVV10's value), and agree on the sign."}, "the_guest's_vibrations_per_cm": {"about": "Harmonic, and negative where imaginary. The sheet is held still, so the top's lowest, which is taken as the one along the path, can be real. Those under about 100, or 200 for H, are within the noise.", "at_the_landing_from_above": [72, 77, 130], "at_the_top": [115, 270, 314]}, "what_zero_point_energy_would_add_to_the_barrier_eV": 0.02, "rates": {"about": "Passages a second of an atom at the upper landing, by harmonic transition-state theory with no tunnelling: the prefactor times exp(−barrier/kT). The prefactor has only the guest's own vibrations and zero-point energy, with the sheet held still and soft or imaginary modes taken as at least 50 cm⁻¹, so it's rough, by a factor of ten or more. It leaves out getting away on the far side, and the atom's leaving, pairing or etching the sheet by easier ways.", "at_25_C": {"log10_of_the_prefactor_per_s": 11.3, "log10_of_the_rate_per_s": {"r²SCAN+rVV10": -97.3, "HSE06+D3(BJ)": -99.7, "rev-vdW-DF2": -91.1, "RPBE+D3(0)": -94.3}, "spread_in_decades": 8.6}, "at_400_C": {"log10_of_the_prefactor_per_s": 11.4, "log10_of_the_rate_per_s": {"r²SCAN+rVV10": -36.7, "HSE06+D3(BJ)": -37.8, "rev-vdW-DF2": -34.0, "RPBE+D3(0)": -35.4}, "spread_in_decades": 3.8}}, "landing_from_above": {"height_A": 2.4, "nearest_neighbours_A": {"C": [2.18]}, "moment_in_the_guest's_paw_sphere_muB": 0.0, "guest_bader_charge_e": -0.23, "largest_move_of_a_sheet_atom_A": 0.6, "cell_moment_muB": 0}, "deepest_minimum": {"height_A": -2.39, "nearest_neighbours_A": {"C": [2.18]}, "moment_in_the_guest's_paw_sphere_muB": 0.0, "guest_bader_charge_e": -0.23, "largest_move_of_a_sheet_atom_A": 0.52, "cell_moment_muB": 0}, "top_of_the_path": {"height_A": -0.89, "nearest_neighbours_A": {"C": [1.83], "N": [1.84]}, "moment_in_the_guest's_paw_sphere_muB": 0.0, "guest_bader_charge_e": 0.7, "largest_move_of_a_sheet_atom_A": 1.22, "sheet_bonds_opened": ["C–N from 1.33 to 2.52 Å"], "cell_moment_muB": 0, "energy_of_deforming_the_sheet_alone_eV": 5.6}, "path": {"about": "From above to below, in r²SCAN+rVV10 on the quicker settings and the coarser mesh. Energies count from the landing from above, and the images' include the smearing's entropy. Images are only roughly relaxed, on springs, and can lie a few per cent over a saddle. Of two humps in a hop that mirror each other only one was climbed.", "steps": [{"minimum_eV": 0.0, "height_A": 2.4, "nearest_neighbours_A": {"C": [2.18]}}, {"hop": "not climbed, as it looked far lower than the highest"}, {"minimum_eV": 0.15, "height_A": 2.5, "nearest_neighbours_A": {"N": [2.55]}}, {"hop": "climbed", "top_eV": 6.41, "images_height_A": [2.5, 2.26, 2.1, 2.03, 1.56, 1.12, 0.62, 0.04, -0.89, -1.21, -1.83, -2.11, -2.29, -2.18, -2.25, -2.5], "images_eV": [0.15, 0.21, 0.65, 4.81, 5.1, 5.17, 5.47, 5.9, 6.41, 5.42, 3.61, 3.09, 1.43, 0.42, 0.2, 0.15], "images_cell_moment_muB": [0.0, 0.0, 0.0, 0.0, 0.0, 0.0, 0.0, 0.0, 0.0, 2.0, 2.0, 2.0, 2.0, 0.0, 0.0, 0.0]}, {"minimum_eV": 0.15, "height_A": -2.5, "nearest_neighbours_A": {"N": [2.55]}}, {"hop": "not climbed, as it looked far lower than the highest"}, {"minimum_eV": 0.0, "height_A": -2.4, "nearest_neighbours_A": {"C": [2.18]}}], "crosses_this_far_from_the_axis_A": 0.9, "higher_paths_tops_eV": [7.84, 8.01]}, "structures": {"about": "Cartesian positions in Å, from r²SCAN+rVV10, of the guest and then of 24 of the sheet's atoms about its way.", "cell": [[14.737, 0.0, 0.0], [-7.368, 12.762, 0.0], [0.0, 0.0, 14.0]], "empty": ["N 1.29 -0.75 -0.04", "C -1.17 2.14 -0.06", "N -0.01 1.50 -0.18", "C -1.22 3.56 -0.01", "C 2.46 -4.25 0.03", "C 1.27 -2.08 0.02", "C 2.48 -2.84 0.02", "C 2.44 -0.06 -0.06", "C 3.70 -0.72 -0.03", "C 1.16 2.13 -0.11", "C 2.41 1.39 -0.10", "C 1.22 3.56 -0.04", "C 3.70 -2.14 0.00", "C 4.91 -0.01 -0.03", "C 3.64 2.10 -0.06", "C -3.69 -0.72 0.02", "C -3.69 -2.13 0.02", "C -2.47 -2.83 0.03", "C -2.44 -0.05 0.08", "N -1.30 -0.74 0.20", "C -2.41 1.39 0.01", "C 0.00 -4.21 0.05", "C -1.26 -2.08 0.10", "C 0.00 -2.78 0.07"], "landing_from_above": ["Br 2.45 1.41 2.69", "N 1.30 -0.76 0.22", "C -1.18 2.14 0.04", "N 0.00 1.51 0.22", "C -1.23 3.56 -0.01", "C 2.46 -4.26 -0.05", "C 1.27 -2.09 0.04", "C 2.47 -2.84 -0.01", "C 2.43 -0.09 0.23", "C 3.70 -0.73 0.09", "C 1.14 2.15 0.23", "C 2.41 1.39 0.50", "C 1.22 3.56 0.09", "C 3.70 -2.14 0.02", "C 4.91 -0.01 0.08", "C 3.67 2.12 0.19", "C -3.69 -0.72 -0.05", "C -3.70 -2.13 -0.05", "C -2.47 -2.84 -0.05", "C -2.43 -0.06 -0.11", "N -1.29 -0.75 -0.21", "C -2.41 1.39 -0.06", "C 0.00 -4.21 -0.07", "C -1.27 -2.08 -0.11", "C 0.01 -2.78 -0.06"], "deepest_minimum": ["Br -2.44 1.41 -2.68", "N 1.29 -0.75 0.20", "C -1.14 2.15 -0.24", "N 0.01 1.51 -0.22", "C -1.22 3.56 -0.09", "C 2.46 -4.25 0.04", "C 1.27 -2.08 0.11", "C 2.47 -2.84 0.05", "C 2.43 -0.06 0.11", "C 3.69 -0.72 0.05", "C 1.18 2.14 -0.04", "C 2.41 1.39 0.06", "C 1.23 3.56 0.01", "C 3.69 -2.13 0.05", "C 4.91 0.00 0.04", "C 3.64 2.11 0.07", "C -3.69 -0.73 -0.09", "C -3.70 -2.14 -0.02", "C -2.47 -2.84 0.01", "C -2.43 -0.09 -0.24", "N -1.30 -0.76 -0.22", "C -2.41 1.39 -0.50", "C 0.00 -4.21 0.07", "C -1.27 -2.09 -0.04", "C 0.00 -2.78 0.06"], "top_of_the_path": ["Br 0.86 -0.52 -0.60", "N 1.20 -0.92 1.16", "C -1.16 2.17 -0.47", "N 0.01 1.66 -0.94", "C -1.21 3.57 -0.25", "C 2.45 -4.28 0.33", "C 1.21 -2.26 0.81", "C 2.44 -2.87 0.41", "C 2.57 0.12 -0.67", "C 3.67 -0.68 -0.27", "C 1.21 2.25 -0.73", "C 2.49 1.52 -0.76", "C 1.24 3.62 -0.39", "C 3.63 -2.10 0.08", "C 4.91 0.02 -0.27", "C 3.71 2.19 -0.50", "C -3.68 -0.73 0.07", "C -3.71 -2.14 0.20", "C -2.50 -2.87 0.37", "C -2.41 -0.08 0.01", "N -1.31 -0.81 0.27", "C -2.37 1.37 -0.24", "C -0.03 -4.30 0.48", "C -1.30 -2.15 0.50", "C -0.05 -2.91 0.69"]}, "run_times": ["r²SCAN+rVV10 relaxations of the perfect sheet's unit in VASP, at eight lattice constants (2 atoms): 292 s on 8 vCPUs (AMD EPYC).", "r²SCAN+rVV10 relaxation in VASP, with any trials of other spin states, 8 runs (71 to 72 atoms): 1,064 to 19,135 s each on 16 vCPUs (AMD EPYC, Intel Xeon).", "a search for resting places and paths, by the learned potential PET-MAD-S 1.6 (72 atoms): 794 s on 8 vCPUs (AMD EPYC).", "r²SCAN+rVV10 relaxation of one image across its path, in VASP, 41 runs (72 atoms): 1,426 to 16,107 s each on 16 vCPUs (AMD EPYC, Intel Xeon).", "r²SCAN+rVV10 search for the lowest crossing of two spin states, in VASP (72 atoms): 18,753 s on 16 vCPUs (AMD EPYC).", "r²SCAN+rVV10 search for a saddle in VASP, with the guest's vibrations and any trials of other spin states there, 3 runs (72 atoms): 3,507 to 22,117 s each on 16 vCPUs (AMD EPYC, Intel Xeon).", "single points in VASP, with any trials of other spin states, by r²SCAN+rVV10, rev-vdW-DF2, RPBE+D3(0), 4 runs (71 to 72 atoms): 4,115 to 7,989 s each on 16 vCPUs (AMD EPYC, Intel Xeon).", "single points in VASP, with any trials of other spin states, by r²SCAN+rVV10, HSE06+D3(BJ), 4 runs (71 to 72 atoms): 2,214 to 2,711 s each on 32 vCPUs (AMD EPYC).", "single points in VASP, with any trials of other spin states, by r²SCAN+rVV10 (71 atoms): 2,891 s on 16 vCPUs (AMD EPYC).", "the guest's vibrations by finite differences, in r²SCAN+rVV10, in VASP (72 atoms): 923 s on 16 vCPUs (AMD EPYC).", "single points in VASP, with any trials of other spin states, by r²SCAN+rVV10, rev-vdW-DF2, RPBE+D3(0), 2 runs (1 to 2 atoms): 169 to 364 s each on 8 vCPUs (AMD EPYC).", "single points in VASP, with any trials of other spin states, by r²SCAN+rVV10, HSE06+D3(BJ), 2 runs (1 to 2 atoms): 125 to 276 s each on 8 vCPUs (AMD EPYC).", "single points in VASP, with any trials of other spin states, by r²SCAN+rVV10 (1 atoms): 458 s on 8 vCPUs (AMD EPYC).", "r²SCAN+rVV10 relaxation in VASP, with any trials of other spin states (2 atoms): 178 s on 8 vCPUs (AMD EPYC)."]}